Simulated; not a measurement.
{"fragment": "H", "formula": "H", "covered_by": "Cl*, 14 in the cell, or 9.2 a nm²", "face": "TaSi₂(10-12)", "about": "Part of a network of reactions for the thermal atomic layer deposition of TaSi2 on itself. The slab was cut from the crystal at rev-vdW-DF2's lattice (a = 4.800, c = 6.586 Å), and is 7.6 Å thick, with its lowest 52% of atoms held and Si outermost. In rev-vdW-DF2 it had the lowest surface energy of 24 endings of 6 low-index faces that aren't polar, each in its smallest cell, at chemical potentials midway between those of the film's equilibria with its two neighbouring solids. In rev-vdW-DF2's tests of this slab with Cl, CO and an adatom, a finer k-mesh than the energies' moved an energy of adsorption by up to 0.009 eV (0.6%), a wider cell (where the site was the same) by 0.01 eV (0.7%), and more held layers by 0.06 eV (3.8%), where the percentages are of those energies' mean size.", "method": "Plane-wave PAW DFT in our DFT code. rev-vdW-DF2 made the structures and vibrations, from starts that learned potentials proposed, and r²SCAN+rVV10, optB88-vdW and RPBE are single points on those structures. optB88-vdW is close kin to rev-vdW-DF2, so their agreement shows little. RPBE has no dispersion, so it binds large fragments too weakly, to the slab and to each other. A star marks what is adsorbed. Energies are electronic, with no zero-point energy unless they say so. PET-MAD ran with D3 dispersion. The slab is Ta27Si60, with its lowest 45 atoms held, in a cell of 1.53 nm² by 22.5 Å, with a dipole correction. Its k-mesh is 2×2 shifted for structures and 3×3 shifted for energies, which are extrapolated from a Gaussian smearing of 0.2 eV. Each energy had a search for lower electronic states. rev-vdW-DF2's also tested for a magnet, and the other methods have spin only where it found one. In a bond or a structure the slab's atoms are marked (s) and the layer's (l), and z is from the slab's highest atom under the layer alone. Atoms count as bonded within 1.22 times the sum of their covalent radii plus 0.1 Å, and hollows of different stacking aren't told apart. Wavenumbers are with the slab held still, so by the reduced mass the stretch of a bond to one of its atoms is too low, by up to about half where that atom is much the lighter. The layer is held still too, so the stretch of a heavy atom's bond to one of its light atoms can be several times too low. The layer's copies are spectators, and whatever the equation names is added to them. Every structure has that same count, which stay whole on the slab but are arranged anew, and its energy is taken against the layer alone, as its own search arranged it, which needn't be the lowest way. What is added can squeeze the spectators into the rest of a small cell, which can cost more than on a wide face at this coverage. Only a metal atom that is added, bare or in a complex, may bond to spectators, and not if one of its ligands is their like. Any other bond to one counts as another species, and so as another step. Whether such a layer would form, or last at a process's temperature, isn't tested here.", "the_layer_alone_in_rev-vdW-DF2": {"copies_by_their_bonds": {"Cl to 1 Si and 1 Ta": 8, "Cl to 1 Si": 6}, "it_rebuilds_the_face": "It moves atoms of the slab by up to about 1.4 Å."}, "known_errors": ["Against 9 binding energies of H, O and small molecules on Ru, Rh and Ir, derived from measurements, the mean absolute error was 0.33 eV (29% of the mean size) in rev-vdW-DF2, 0.49 (43%) in r²SCAN+rVV10, 0.33 (29%) in optB88-vdW and 0.29 (25%) in RPBE. In rev-vdW-DF2, all of them were too strong. RPBE's error is mostly that of NH₃ and two alkanes, which it binds too weakly or not at all. In rev-vdW-DF2, 7 differences between them of over 0.2 eV (0.61 on average) were 25% off, and 100% had the right sign. So rev-vdW-DF2 missed our pass mark (0.2 eV and 25%, with differences under 50% off and 85% right in sign). Trends between faces are barely tested. No measured case had a halogen, a precursor or a large ligand, or was on Mo or a compound.", "That check is of clean faces. Among spectators only two values were checked, water's binding among O on Ru and CO's barrier to burning among O on Rh (with 0.44 of a layer, against the measured 0.5), and the mean absolute error was 0.18 eV (20% of the mean size) in rev-vdW-DF2, 0.33 (37%) in r²SCAN+rVV10, 0.18 (21%) in optB88-vdW and 0.27 (30%) in RPBE. These are too few for a pass.", "A lower arrangement may exist. A fragment that is no step's reactant has seldom had such a start.", "Of 161 random states and tops on covered faces, a search twice as long from another seed found one lower by over 0.1 eV for 29 (18%), by 1.12 eV at most, and only a higher one for 25. It found one for 1 of the 2 that had none.", "In 14 random cases with no spin in the narrower cells, VASP's r²SCAN+rVV10 gave the saddles' heights over their two ends within 0.008 eV of this program's on average (1.0% of their mean size), and 0.04 eV at worst."], "search": "The learned potential PET-MAD relaxed 118 starts, and then 64 changes to the lowest. Some were set aside, as it bonded to a spectator (4 starts); one of the slab's atoms left its site (3 starts); a spectator rose out of contact with the slab (2 starts). Another learned potential relaxed the lowest again. DFT relaxed 5 of the proposed structures.", "reaction": "0.5 H2(g) → H*", "its_energy_eV": {"covered": {"rev-vdW-DF2": -0.03, "r²SCAN+rVV10": -0.05, "optB88-vdW": -0.02, "RPBE": 0.13, "range": "0.18 eV, of values near zero (0.03 eV without RPBE)", "signs": "differ, but only by RPBE's"}, "clean": {"rev-vdW-DF2": -0.36, "r²SCAN+rVV10": -0.46, "optB88-vdW": -0.33, "RPBE": -0.22}}, "rise_from_the_clean_face_eV": {"rev-vdW-DF2": 0.33, "r²SCAN+rVV10": 0.41, "optB88-vdW": 0.3, "RPBE": 0.34, "range": "0.11 eV, 32% of their mean size (0.11 eV without RPBE)", "signs": "agree"}, "in_rev-vdW-DF2": {"bonded": "H to 1 Si and 1 Ta", "bonded_on_the_clean_face": "H to 1 Si and 1 Ta", "bonds_to_the_slab_Å": {"H1–Si(s)": [1.61], "H1–Ta(s)": [1.87]}, "bader_charge_e": -0.58, "work_function_eV": {"the_layer_alone": 5.46, "with_it": 5.46}, "wavenumbers_cm-1": "556 1368 1592", "to_the_nearest_spectators_Å": ["H1–Cl(l) 2.57", "H1–Cl(l) 2.58", "H1–Cl(l) 2.69"], "structure_Å": "H1 0.00 0.00 -0.11; Ta(s) 1.37 0.00 -1.39; Si(s) -0.95 -1.26 -0.43; Cl(l) -0.90 -1.63 1.66; Cl(l) 2.14 0.92 1.00; Cl(l) -1.02 2.39 0.59"}, "doubts": ["Some of these results are doubtful; see the notes after them."], "notes_on_the_results": {"doubts": ["H*, with the layer, moves an atom of the slab by about 1.41 Å, so it doesn't simply lie on the face as that was cut.", "The layer itself may not last. In rev-vdW-DF2 a structure of it in which one of the slab's atoms left its site lay 0.32 eV lower, and was set aside."]}, "run_times": ["a search for a fragment's layers with the learned potential PET-MAD (108 atoms): 3,490 s on 16 vCPUs (AMD EPYC).", "anneals by molecular dynamics, and relaxations with a learned potential, and not DFT (101 atoms): 125 s on one shared H100.", "relaxations with a learned potential, and not DFT, 2 runs (101 to 102 atoms): 1 to 3 s each on one shared H100.", "rev-vdW-DF2 relaxation of a slab in our DFT code, 10 runs (101 to 102 atoms): 92 to 273 s each on 16 vCPUs (AMD EPYC, Intel Xeon).", "rev-vdW-DF2 single point on a slab in our DFT code, with a search for lower electronic states, 4 runs (101 to 102 atoms): 29 to 640 s each on 16 vCPUs (AMD EPYC, Intel Xeon).", "a search for a fragment's poses with the learned potential PET-MAD (88 atoms): 62 s on 16 vCPUs (AMD EPYC).", "a search for a fragment's poses among spectators with the learned potential PET-MAD (102 atoms): 527 s on 16 vCPUs (AMD EPYC).", "r²SCAN+rVV10 single point on a slab in our DFT code, with a search for lower electronic states, 2 runs (101 to 102 atoms): 157 to 278 s each on 16 vCPUs (AMD EPYC, Intel Xeon).", "optB88-vdW single point on a slab in our DFT code, with a search for lower electronic states, 2 runs (101 to 102 atoms): 56 to 75 s each on 16 vCPUs (AMD EPYC).", "RPBE single point on a slab in our DFT code, with a search for lower electronic states, 2 runs (101 to 102 atoms): 53 to 64 s each on 16 vCPUs (AMD EPYC).", "rev-vdW-DF2 force constants of an adsorbate by finite differences in our DFT code (102 atoms): 118 s on 16 vCPUs (AMD EPYC)."]}